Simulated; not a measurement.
{"formula": "Hf4AuC2", "space_group": "Cmcm", "property": "relaxed structure and formation energy", "method": {"name": "r²SCAN", "program": "our DFT code", "known_error": "On alloys and other crystals with few anions or none in our tests, it missed measured formation enthalpies by 0.05 eV per atom and volumes by 1.5% on average. Its competing phases and elements may have used any of our builds. Put on one zero, their energies agreed within 0.13 meV per atom in nine of ten, but about one magnetic run in fifty ended in another state."}, "notes": ["A learned potential took the relaxation's first steps, and DFT finished it. No distortion of lower symmetry was looked for, except any that an order of spins or orbitals brings, so the crystal may be unstable against one.", "The values with spin–orbit coupling rest on a further run, with no atom moved. All the others leave it out. In our tests on six compounds, our DFT code and VASP differed by 0.01 eV per atom on average in the coupling's effect on the formation energy.", "The hull is built from a list of measured and predicted phases of these elements, in the same method. Most of those were relaxed by a learned potential and then loosely by DFT, which in a few left the potential's cell as it was.", "In our tests the cohesive energies of 22 transition metals missed by 0.4 eV per atom on average, and a compound carries its elements' errors in proportion.", "The states at the Fermi level are averaged over about 0.1 eV.", "A label such as Hf1 counts that element's sites, in the structure's order.", "The formation energy is relative to hcp Hf, fcc Au and graphite.", "Our list of phases has no other structure of this formula, so none was compared."], "values": {"formation_energy_eV_per_atom": -0.822, "energy_above_hull_meV_per_atom": 41, "cohesive_energy_eV_per_atom": 7.12, "band_gap_eV": 0.0, "states_at_fermi_level_per_eV_per_atom": 0.38, "unenhanced_sommerfeld_coefficient_mJ_per_K2_per_mol_of_atoms": 0.9, "density_g_per_cm3": 13.78, "volume_Å3_per_atom": 16.09, "magnetic_order": "none", "formation_energy_with_spin_orbit_eV_per_atom": -0.841, "band_gap_with_spin_orbit_eV": 0.0, "states_at_fermi_level_with_spin_orbit_per_eV_per_atom": 0.38, "dimensions_of_bonding": 3, "is_polar": false, "nearest_neighbours_Å": {"Hf–C": 2.27, "Hf–Au": 2.72}, "neighbours": {"Hf1": "4 C at 2.38 Å, 2 Au at 3.22 Å and 12 Hf at 3.22 to 3.53 Å", "Hf2": "2 C at 2.37 Å (149° apart), 2 Au at 2.72 Å and 10 Hf (4 at 3.16, 2 at 3.36 and 4 at 3.53 Å) [1 more Au at 3.51 Å]", "Hf3": "3 C (1 at 2.27 and 2 at 2.28 Å), 2 Au at 2.80 Å and 10 Hf at 3.05 to 3.41 Å", "Au": "8 Hf (2 at 2.72, 4 at 2.80 and 2 at 3.22 Å)", "C": "6 Hf at 2.27 to 2.38 Å [CHf₆ octahedron, angles 84 to 96°]"}, "shortest_distances_of_other_pairs_Å": {"Au–Au": 3.36}, "lowest_mixture_of_other_formulas": [{"formula": "Hf6AuC4", "space_group": "Cmcm", "share_of_atoms": 0.524, "formation_energy_eV_per_atom": -0.952, "structure_is_from": "Alexandria"}, {"formula": "Hf3AuC", "space_group": "Cmcm", "share_of_atoms": 0.476, "formation_energy_eV_per_atom": -0.766, "structure_is_from": "OQMD"}], "energy_above_that_mixture_meV_per_atom": 41}, "structure": {"cell": {"a": 3.358, "b": 11.298, "c": 11.875}, "sites": [["Hf", "4a", 0, 0, 0], ["Hf", "4c", 0, 0.4203, 0.25], ["Hf", "8f", 0, 0.2619, 0.6066], ["Au", "4c", 0, 0.1096, 0.25], ["C", "8f", 0, 0.3643, 0.058]], "relaxed_in": "r²SCAN", "before_relaxation": {"source": "a calculated one from the Alexandria database", "space_group": "Cmcm", "cell": {"a": 3.375, "b": 11.322, "c": 11.916}, "sites": [["Hf", "4a", 0, 0, 0], ["Hf", "4c", 0, 0.4203, 0.25], ["Hf", "8f", 0, 0.262, 0.6058], ["Au", "4c", 0, 0.1094, 0.25], ["C", "8f", 0, 0.3643, 0.0586]]}}, "notes_on_the_results": {"notes": ["Through its 4 C, Hf1 shares edges with 4 Hf, and corners with 12 Hf (Hf–C–Hf 95 to 177°). Through its 2 C, Hf2 shares corners with 10 Hf (Hf–C–Hf 86 to 165°). Through its 3 C, Hf3 shares edges with 3 Hf, and corners with 9 Hf (Hf–C–Hf 86 to 177°). That count leaves out Au.", "No lower state came from starting with parallel spins."]}, "run_times": {"relaxation_and_ground_state": ["The learned potential PET-MAD, first guess at the structure, which DFT may not use (14 atoms): 16 s on 4 vCPUs (AMD EPYC).", "Our DFT code, r²SCAN single point, 2 runs (14 atoms): 29 s (225 k-points, light settings) and 42 s (48 k-points, spin-polarised) on 4 vCPUs (Intel Xeon).", "Our DFT code, r²SCAN single point, 3 runs (14 atoms): from 13 s (225 k-points, spin-polarised, light settings) to 20 s (450 k-points) on 16 vCPUs (Intel Xeon), summing to 47 s.", "Our DFT code, r²SCAN relaxation (14 atoms, 192 k-points, 5 steps): 16 s on 16 vCPUs (Intel Xeon).", "Our DFT code, r²SCAN single point with band energies (14 atoms, 192 k-points, bands at 206 k-points): 34 s on 16 vCPUs (Intel Xeon).", "Our DFT code, r²SCAN single point with density of states (14 atoms, 96 k-points, 768-point k-mesh for the density of states): 21 s on 16 vCPUs (Intel Xeon).", "Our DFT code, r²SCAN+SOC single point with density of states (14 atoms, 96 k-points, 768-point k-mesh for the density of states): 69 s on 16 vCPUs (Intel Xeon).", "Together these used 56 vCPU-minutes."]}}